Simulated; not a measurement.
{"formula": "ScMg2Ag", "space_group": "F-43m", "property": "orbital make-up of the electronic states", "method": {"name": "r²SCAN, with Löwdin's projections of the states", "program": "our DFT code", "known_error": "In our tests on 61 crystals, our DFT code and VASP agreed within 0.05 eV on a centre and 1 point on a share nine times in ten, but another choice of orbitals often changes a share by 10 to 60% of itself, and typically moves a centre by 0.1 eV, or by 0.3 for an early metal's d and 0.7 for a metal's p."}, "notes": ["Our DFT code projects the states on free atoms' orbitals, made orthogonal by Löwdin's method, and our own script averages over energy, so counts and shares are approximate.", "A shell's centre is the mean energy of the middle 80% of its filled states, over all its element's atoms, and its marks are the means around their 10% and 90% points. Its count includes its share of the bonds, so a formally empty shell has one too.", "Energies are from the Fermi level, and states are counted down to −12 eV, or −17 for Sc 3d. A shell may have gaps between its marks, so its centre is a mean and needn't be a level. Weight in a distant band can pull a mark far out, and the centre too.", "Densities of states are of both spins, and are converged to about 5%, except beside narrow peaks and in dips. Those at the Fermi level are averaged over about 0.1 eV, so beside a steep edge they take in its tail.", "The rest of the states lies in shells that aren't named, such as most elements' outer s, or in no orbital, as between the atoms. Most metals' empty p shells aren't projected on, so their neighbours' counts and shares take in part of that weight.", "The d shell of Sc is wide enough to take in part of the neighbours' states, so its weight in the filled states and at the Fermi level can be too high."], "values": {"filled_shells": {"Sc 3d": {"electrons_per_atom": 2.3, "centre_eV": -1.13, "lower_mark_eV": -4.1, "upper_mark_eV": -0.1}, "Ag 4d": {"electrons_per_atom": 9.8, "centre_eV": -5.06, "lower_mark_eV": -5.4, "upper_mark_eV": -4.7}}, "states_at_the_fermi_level_per_eV_per_atom": 0.52, "mean_states_per_eV_per_atom_in_ranges_from_the_fermi_level": {"−1.5 to 0 eV": 0.56, "−0.3 to 0 eV": 0.72, "0 to 0.3 eV": 0.34, "0 to 1.5 eV": 0.5}, "shares_at_the_fermi_level_percent": {"Sc 3d": 65, "Ag 4d": 2, "the rest": 33}, "states_at_the_fermi_level_per_eV_per_atom_of_its_element": {"Sc 3d": 1.34, "Ag 4d": 0.041}}, "structure": {"cell": {"a": 6.847}, "sites": [["Sc", "4a", 0, 0, 0], ["Mg", "4b", 0.5, 0.5, 0.5], ["Mg", "4c", 0.25, 0.25, 0.25], ["Ag", "4d", 0.75, 0.75, 0.75]], "relaxed_in": "r²SCAN", "starting_structure": "a calculated one from the Open Quantum Materials Database"}, "ground_state": {"method": "r²SCAN", "program": "our DFT code", "energy_above_hull_meV_per_atom": 8, "magnetic_order": "none"}, "notes_on_the_results": {"notes": ["Within 1.5 eV of the Fermi level the density of states, per eV and atom and averaged over about 0.1 eV, is highest (1.69) at the upper end of that range. Within 1.5 eV of the Fermi level it is lowest (0.24) at +0.30 eV."]}, "run_times": {"this_property": ["Our DFT code, r²SCAN single point with density of states (4 atoms, 9×9×9 k-mesh, 17×17×17 k-mesh for the density of states): 17 s on 4 vCPUs (AMD EPYC)."]}}